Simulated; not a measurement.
{"formula": "CoNb3Se8", "space_group": "Pmm2", "property": "Bader charges", "method": {"name": "r²SCAN+rVV10, with Bader's analysis of the density", "program": "our DFT code", "known_error": "In our tests on over 100 crystals, our DFT code's and VASP's mean charges of an element differed by 0.01 e in the median, and by about 0.3 e at most, in perchlorates, where our DFT code's match a calculation with all the electrons."}, "notes": ["Sites are numbered by element in the order of the structure's list, and are given only where an element's atoms differ by 0.05 e or more.", "A Bader charge is not an oxidation state: in a salt it's usually smaller, and in an alloy it also counts how the atoms share the space.", "Our own script averages the atoms' charges, and gives any maximum of the density on a bond between two like atoms of a non-metal or metalloid to those atoms.", "Electrons between the atoms, as in an electride, count as an atom's unless the density has a maximum there.", "The remaining notes are on the crystal's structure and ground state.", "Without a U, r²SCAN+rVV10 can turn an insulating sulfide or selenide with moments into a metal, as r²SCAN did GaV₄S₈ in our tests, though most such metals had no gap in HSE06 either.", "r²SCAN+rVV10 can give a metal moments that are too large, or that the real one lacks, and can choose the wrong order."], "caution": "The crystal's structure or ground state is in some doubt; see the notes after the results.", "structure": {"cell": {"a": 3.467, "b": 24.591, "c": 6}, "sites": [["Co", "1a", 0, 0, 0], ["Co", "1c", 0.5, 0, 0.4562], ["Nb", "1b", 0, 0.5, 0.3118], ["Nb", "1d", 0.5, 0.5, 0.8118], ["Nb", "2g", 0, 0.2413, 0.3114], ["Nb", "2h", 0.5, 0.2415, 0.8117], ["Se", "2g", 0, 0.0563, 0.3164], ["Se", "2g", 0, 0.1732, 0.6457], ["Se", "2g", 0, 0.3087, 0.6447], ["Se", "2g", 0, 0.4322, 0.9784], ["Se", "2h", 0.5, 0.0501, 0.8037], ["Se", "2h", 0.5, 0.1732, 0.1443], ["Se", "2h", 0.5, 0.3086, 0.1452], ["Se", "2h", 0.5, 0.4322, 0.4784]], "relaxed_in": "r²SCAN+rVV10", "starting_structure": "a calculated one, made by putting other elements into a structure from the Materials Project or the Crystallography Open Database and relaxing it with the learned potential PET-OMat"}, "values": {"mean_charges_e": {"Co": 0.53, "Nb": 1.51, "Se": -0.63}, "charges_of_unlike_sites_e": {"Se1": -0.28, "Se2": -0.79, "Se3": -0.76, "Se4": -0.76, "Se5": -0.16, "Se6": -0.79, "Se7": -0.76, "Se8": -0.76}, "mean_basin_volumes_Å3": {"Co": 10.9, "Nb": 13.9, "Se": 25.4}}, "ground_state": {"method": "r²SCAN+rVV10", "program": "our DFT code", "energy_above_hull_meV_per_atom": 57, "magnetic_order": "ferrimagnetic", "kind_of_order_is_decided_in_this_method": false}, "notes_on_the_results": {"notes": ["The remaining notes are on the crystal's structure and ground state.", "The crystal's relaxation began in space group P-6m2 with 12 atoms in the primitive cell, and didn't keep that symmetry.", "The magnetic order is undecided, since the lowest states are too close to rank with confidence."]}, "run_times": {"this_property": ["Our DFT code, r²SCAN+rVV10 single point with Bader charges, with its SCF unconverged (24 atoms, 196 k-points, spin-polarised): 18 min on 16 vCPUs (AMD EPYC).", "Our DFT code, r²SCAN+rVV10 single point with Bader charges (24 atoms, 196 k-points, spin-polarised): 21 min on 32 vCPUs (Intel Xeon).", "Together these used 16 vCPU-hours."]}}